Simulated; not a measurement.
{"formula": "CdAlAsSe", "space_group": "R3m", "property": "piezoelectric response", "method": {"name": "r²SCAN+rVV10, from the Berry phases and stresses of strained cells, the Born charges and the vibrations at Γ, at 0 K, with the response to a field in r²SCAN", "program": "dft", "known_error": "In our tests of r²SCAN on three crystals like wurtzite, d₃₃ was 2 to 20% from the measured one, and a soft crystal's coefficients, or those whose electrons' and atoms' parts largely cancel, can be much further off."}, "notes": ["The coefficients are the independent ones of one domain, in Voigt's notation, with x along a and y in the plane of a and b. e is for a held strain, and d for a free crystal.", "The remaining notes are on the crystal's structure and ground state.", "The gap in r²SCAN+rVV10 is typically 20 to 30% too narrow, by our tests."], "caution": "Some of these results are doubtful; see the notes after them.", "values": {"largest_longitudinal_e_C_per_m2": 0.23, "largest_longitudinal_d_pC_per_N": 2.4, "largest_shear_d_pC_per_N": 3.4, "size_of_hydrostatic_d_pC_per_N": 0.6, "largest_longitudinal_g_mV_m_per_N": 25.6, "largest_thickness_coupling_k2_percent": 0.4, "largest_shear_thickness_coupling_k2_percent": 0.5, "largest_clamped_film_e31f_C_per_m2": 0.12, "largest_harvesting_figure_GPa": 0.2, "e_C_per_m2": {"e15": -0.05, "e22": -0.07, "e31": -0.04, "e33": 0.23}, "d_pC_per_N": {"d15": -1.6, "d22": -0.9, "d31": -0.9, "d33": 2.4}, "elastic_constants_GPa": {"C11": 105, "C12": 43.0, "C13": 40.8, "C33": 127, "C44": 23.2, "C14": -8.9}}, "structure": {"cell": {"a": 4.104, "c": 20.662}, "sites": [["Cd", "3a", 0, 0, 0], ["Al", "3a", 0, 0, 0.4935], ["As", "3a", 0, 0, 0.1254], ["Se", "3a", 0, 0, 0.6106]], "relaxed_in": "r²SCAN+rVV10", "starting_structure": "a calculated one, made by putting other elements into a structure from the Materials Project or the Crystallography Open Database and relaxing it with the learned potential PET-OMat"}, "ground_state": {"method": "r²SCAN+rVV10", "program": "dft", "energy_above_hull_meV_per_atom": 11, "magnetic_order": "none"}, "notes_on_the_results": {"notes": ["The longitudinal e is largest in size along c, at +0.23 C/m². Of that, −0.71 comes from the electrons with the atoms held, and +0.94 from the atoms' shifts, to which the vibration at 347 cm⁻¹ (86% Al and 12% Se, by kinetic energy) gives +0.50.", "A plate's most nearly longitudinal thickness vibration has a coupling k² of up to 0.4%, with the plate's normal along c. Along it, the static permittivity with the cell held is 10.5, and the stiffness against stretching is 127 GPa. A shear thickness vibration's k² is up to 0.5%, with the normal along (x, y, z) = (0.00, 0.61, 0.79).", "In a film that its substrate holds in the plane, the transverse coefficient e₃₁,f, which is the charge on its faces for a stretch in the plane, is up to 0.12 C/m² in size, with the film's normal along (x, y, z) = (0.00, −0.84, 0.54). The harvesting figure e₃₁,f²/ε is up to 0.2 GPa, with the normal along (x, y, z) = (0.00, −0.85, 0.53), where the film's relative permittivity is 10.2.", "In size, the largest longitudinal d is 2.4 pC/N, along c. The largest voltage coefficient g of a plate with electrodes on its faces, which is d over the free crystal's permittivity, both along its normal, is 25.6 mV m/N, along c. The largest shear coefficient of any cut is 3.4 pC/N in size, with the field along (x, y, z) = (0.00, 0.57, 0.82), and the shear in a plane that contains the field. The hydrostatic coefficient, which is the polarisation that an equal pressure on all sides gives, is 0.6 pC/N in size. For a field along the polar axis, in whichever sense gives the larger result, the least of the three principal strain coefficients is −0.9 pC/N.", "The electrons' and the atoms' parts largely cancel, so e and the figures that follow from it are rough."]}, "run_times": {"this_property": ["r²SCAN+rVV10 finite-difference Γ-point phonons with their ground state (4 atoms, 196 k-points): 49 s on 16 vCPUs (AMD EPYC).", "r²SCAN DFPT permittivity and Born charges with their ground state (4 atoms, 196 k-points, 1,536-point k-mesh for the field's response in a reduced basis): 2.9 min on 16 vCPUs (AMD EPYC).", "r²SCAN+rVV10 single point with Berry-phase polarisation, 5 runs (4 atoms, 8×8×8 k-mesh): 20 to 35 s each on 4 vCPUs (AMD EPYC), summing to 2.6 min.", "Together these used 70 vCPU-minutes."]}}